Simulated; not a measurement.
{"formula": "IrPd4Al5", "space_group": "P4/mmm", "property": "orbital make-up of the electronic states", "method": {"name": "r²SCAN, with Löwdin's projections of the states", "program": "our DFT code", "known_error": "In our tests on 61 crystals, our DFT code and VASP agreed within 0.05 eV on a centre and 1 point on a share nine times in ten, but another choice of orbitals often changes a share by 10 to 60% of itself, and typically moves a centre by 0.1 eV, or by 0.3 for an early metal's d and 0.7 for a metal's p."}, "notes": ["Our DFT code projects the states on free atoms' orbitals, made orthogonal by Löwdin's method, and our own script averages over energy, so counts and shares are approximate.", "A shell's centre is the mean energy of the middle 80% of its filled states, over all its element's atoms, and its marks are the means around their 10% and 90% points. Its count includes its share of the bonds, so a formally empty shell has one too.", "Energies are from the Fermi level, and states are counted down to −12 eV, or −17 for Al 3p. A shell may have gaps between its marks, so its centre is a mean and needn't be a level. Weight in a distant band can pull a mark far out, and the centre too.", "Densities of states are of both spins, and are converged to about 5%, except beside narrow peaks and in dips. Those at the Fermi level are averaged over about 0.1 eV, so beside a steep edge they take in its tail.", "The rest of the states lies in shells that aren't named, such as most elements' outer s, or in no orbital, as between the atoms. Most metals' empty p shells aren't projected on, so their neighbours' counts and shares take in part of that weight.", "These states are calculated without spin–orbit coupling, which would split Ir 5d."], "values": {"filled_shells": {"Ir 5d": {"electrons_per_atom": 8.2, "centre_eV": -3.79, "lower_mark_eV": -6.5, "upper_mark_eV": -1.9}, "Pd 4d": {"electrons_per_atom": 9.4, "centre_eV": -4.18, "lower_mark_eV": -6.1, "upper_mark_eV": -2.3}, "Al 3p": {"electrons_per_atom": 2.2, "centre_eV": -4.59, "lower_mark_eV": -8.3, "upper_mark_eV": -0.8}}, "states_at_the_fermi_level_per_eV_per_atom": 0.27, "mean_states_per_eV_per_atom_in_ranges_from_the_fermi_level": {"−1.5 to 0 eV": 0.34, "−0.3 to 0 eV": 0.31, "0 to 0.3 eV": 0.26, "0 to 1.5 eV": 0.26}, "shares_at_the_fermi_level_percent": {"Al 3p": 45, "Pd 4d": 28, "Ir 5d": 9, "the rest": 17}, "states_at_the_fermi_level_per_eV_per_atom_of_its_element": {"Ir 5d": 0.25, "Pd 4d": 0.19, "Al 3p": 0.24}}, "structure": {"cell": {"a": 2.993, "c": 15.667}, "sites": [["Ir", "1a", 0, 0, 0], ["Pd", "2g", 0, 0, 0.1981], ["Pd", "2g", 0, 0, 0.4001], ["Al", "1d", 0.5, 0.5, 0.5], ["Al", "2h", 0.5, 0.5, 0.0976], ["Al", "2h", 0.5, 0.5, 0.2994]], "relaxed_in": "r²SCAN", "starting_structure": "a calculated one from the Alexandria database"}, "ground_state": {"method": "r²SCAN", "program": "our DFT code", "energy_above_hull_meV_per_atom": 34, "magnetic_order": "none"}, "notes_on_the_results": {"notes": ["Within 1.5 eV of the Fermi level the density of states, per eV and atom and averaged over about 0.1 eV, is highest (0.41) at −0.85 eV. It stays above half of that from −1.43 to +1.38 eV. Within 1.5 eV of the Fermi level it is lowest (0.18) at the lower end of that range."]}, "run_times": {"this_property": ["Our DFT code, r²SCAN single point with density of states (10 atoms, 432 k-points, 2,420-point k-mesh for the density of states): 14 s on 16 vCPUs (AMD EPYC)."]}}